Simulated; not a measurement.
{"formula": "Ca2ScNi3As4", "space_group": "P-4m2", "property": "electric field gradients and quadrupole couplings", "method": {"name": "r²SCAN", "program": "our DFT code", "known_error": "In our tests on 74 crystals, 83 quadrupole couplings of various elements lay typically 10% from the measured ones, and within 25% four times in five, though small ones can be far off."}, "notes": ["The gradients are for atoms at rest. Vzz is the tensor's principal value of largest size. A coupling is the size of eQVzz/h, for the isotope's tabulated quadrupole moment Q (Stone, IAEA, INDC(NDS)-0833, 2021). A site's number counts its element's sites in the structure's order."], "caution": "Some of these results are doubtful; see the notes after them.", "structure": {"cell": {"a": 4.17, "c": 10.203}, "sites": [["Ca", "2g", 0, 0.5, 0.2717], ["Sc", "1a", 0, 0, 0], ["Ni", "1b", 0.5, 0.5, 0], ["Ni", "2g", 0, 0.5, 0.6099], ["As", "1c", 0.5, 0.5, 0.5], ["As", "1d", 0, 0, 0.5], ["As", "2g", 0, 0.5, 0.8464]], "relaxed_in": "r²SCAN", "starting_structure": "a calculated one from the Alexandria database"}, "values": {"sites": {"Ca": {"Vzz_1e21_V_per_m2": 0.43, "asymmetry": 0.49, "isotope": "43Ca", "quadrupole_coupling_size_MHz": 0.428, "highest_NQR_line_MHz": 0.089}, "Sc": {"Vzz_1e21_V_per_m2": 0.74, "asymmetry": 0.0, "isotope": "45Sc", "quadrupole_coupling_size_MHz": 3.91, "highest_NQR_line_MHz": 0.838}, "Ni1": {"Vzz_1e21_V_per_m2": 0.64, "asymmetry": 0.0, "isotope": "61Ni", "quadrupole_coupling_size_MHz": 2.49, "highest_NQR_line_MHz": 1.24}, "Ni2": {"Vzz_1e21_V_per_m2": -3.21, "asymmetry": 0.24, "isotope": "61Ni", "quadrupole_coupling_size_MHz": 12.6, "highest_NQR_line_MHz": 6.34}, "As1": {"Vzz_1e21_V_per_m2": -13.8, "asymmetry": 0.0, "Vzz_axis": "along c", "isotope": "75As", "quadrupole_coupling_size_MHz": 104, "highest_NQR_line_MHz": 51.9}, "As2": {"Vzz_1e21_V_per_m2": -15.3, "asymmetry": 0.0, "Vzz_axis": "along c", "isotope": "75As", "quadrupole_coupling_size_MHz": 115, "highest_NQR_line_MHz": 57.4}, "As3": {"Vzz_1e21_V_per_m2": -11.8, "asymmetry": 0.7, "Vzz_axis": "at right angles to c", "isotope": "75As", "quadrupole_coupling_size_MHz": 88.5, "highest_NQR_line_MHz": 47.7}}}, "ground_state": {"method": "r²SCAN", "program": "our DFT code", "energy_above_hull_meV_per_atom": 98, "magnetic_order": "none"}, "notes_on_the_results": {"notes": ["By Löwdin's projections, As1's p orbital along the axis of Vzz holds 1.42 electrons, and the two across it 1.15 each on average; As2's p orbital along the axis of Vzz holds 1.42 electrons, and the two across it 1.14 each on average; As3's p orbital along the axis of Vzz holds 1.44 electrons, and the two across it 1.35 each on average. These counts move charge from anions to cations, so they compare only between sites with like neighbours, and to about 0.03 electron. In our tests such counts followed large changes of a gradient, but not always those of about 10%.", "The gradient at Ni1 and Ni2 is less sure than the known error says. In our repeats of gradients over 0.3 × 10²¹ V/m² that passed our other checks, our DFT code's and VASP's sizes differed by over a quarter at 17 of 48 sites of Ni and 12 of 44 of Ir, against 4% of all others.", "At Ca, Sc, Ni1 and Ni2, a coarser mesh of k-points may change the gradient by up to a quarter, or by 0.04 × 10²¹ V/m² where it is small."]}, "run_times": {"this_property": ["Our DFT code, r²SCAN single point with electric field gradients (10 atoms, 2,250 k-points): 42 s on 16 vCPUs (AMD EPYC).", "Our DFT code, r²SCAN single point with electric field gradients (10 atoms, 1,024 k-points): 51 s on 4 vCPUs (AMD EPYC).", "Our DFT code, r²SCAN single point (10 atoms, 486 k-points): 45 s on 4 vCPUs (AMD EPYC).", "Together these used 18 vCPU-minutes."]}}